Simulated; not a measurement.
{"formula": "Pd(SO4)2", "space_group": "C2/m", "property": "surface energy and band edges", "of": {"face": "(1 0 0)", "termination": "O, with S at 1.40 Å, O at 1.61 Å and 2 O at 2.17 Å beneath it as cut"}, "method": {"name": "r²SCAN+rVV10 on a slab, with HSE06 for the band edges that are marked so", "program": "dft", "known_error": "In our tests on ten faces, ionisation energies were on average 0.4 eV off in HSE06 and 0.8 in r²SCAN, and up to 1.1 and 1.7 too low (MgO), and seven faces' affinities 0.3 and 0.4 eV off on average, and up to 0.9 and 1.2; the surface energy is untested."}, "notes": ["Layers, chains or molecules can stay where the learned potential left them, with forces under the limit, so the outer atoms' moves are unsure.", "The cut isn't flat, but goes round some atoms.", "The cut breaks no bond between nearest neighbours.", "The slab is bare and stoichiometric. A learned potential (PET-OMat) chose its cut and starting positions, from which r²SCAN+rVV10 relaxed it, with its middle held. A reconstruction may have been missed.", "The remaining notes are on the crystal's structure and ground state.", "In our tests on compounds of Rh, Ir, Pd, Pt or Au with oxygen or a halogen, the gap in r²SCAN+rVV10 was typically 30 to 50% narrower than HSE06's, which may itself be too wide."], "caution": "The crystal's structure or ground state is in some doubt; see the notes after the results.", "structure": {"cell": {"a": 9.518, "b": 6.59, "c": 4.55, "beta": 100.8}, "sites": [["Pd", "2a", 0, 0, 0], ["S", "4i", 0.1966, 0, 0.6576], ["O", "4i", 0.1748, 0, 0.321], ["O", "4i", 0.3467, 0, 0.7636], ["O", "8j", 0.115, 0.1754, 0.7654]], "relaxed_in": "r²SCAN+rVV10", "starting_structure": "a calculated one from the Alexandria database", "slab": {"atoms": 55, "thickness_A": 23.4, "surface_cell": {"a": 4.55, "b": 6.59, "gamma": 90.0}}}, "values": {"surface_energy_J_per_m2": 0.16, "ionisation_energy_eV": 9.27, "electron_affinity_eV": 7.69, "ionisation_energy_hse06_eV": 10.4, "electron_affinity_hse06_eV": 7.58, "gap_at_face_eV": 1.58, "tensile_surface_stress_averaged_over_directions_N_per_m": 0.2, "outer_atoms_move_out_from_slab_middle_A": {"O": 0.04}}, "ground_state": {"method": "r²SCAN+rVV10", "program": "dft", "energy_above_hull_meV_per_atom": 0, "magnetic_order": "none"}, "notes_on_the_results": {"notes": ["The remaining notes are on the crystal's structure and ground state.", "Learned potentials relaxed some other structures of this formula and put them higher, and DFT didn't calculate them, so one may still be lower."]}, "run_times": {"this_property": ["The learned potential PET-OMat, first guess at the structure, which DFT may not use (11 atoms): 15 s on 4 vCPUs (Intel Xeon).", "The learned potential PET-OMat, screening and relaxations of candidate slabs, 3 runs (at most 128 atoms): from 77 s (1 face) to 6.6 min (13 faces) on 16 vCPUs, summing to 10 min.", "r²SCAN+rVV10 relaxation in a fixed cell, 6 runs (cell with vacuum): from 11 s (22 atoms, 12 k-points, 5 steps) to 32 s (66 atoms, 8 k-points, 2 steps) on 16 vCPUs, summing to 2.1 min.", "r²SCAN+rVV10 single point, 7 runs (cell with vacuum): from 8 s (44 atoms, 6 k-points) to 20 s (66 atoms, 15 k-points) on 16 vCPUs (AMD EPYC), summing to 94 s.", "r²SCAN+rVV10 single point, 5 runs: from 14 s (11 atoms, 100 k-points) to 37 s (33 atoms, 6 k-points, cell with vacuum) on 4 vCPUs (Intel Xeon), summing to 1.7 min.", "r²SCAN+rVV10 single point with band energies, 3 runs (cell with vacuum): from 24 s (33 atoms, 20 k-points, bands at 38 k-points) to 40 s (66 atoms, 15 k-points, bands at 22 k-points) on 16 vCPUs, summing to 94 s.", "r²SCAN+rVV10 single point with band energies, 2 runs (11 atoms, bands at 1 k-point): 7 s (64 k-points) and 7 s (60 k-points) on 4 vCPUs (AMD EPYC).", "HSE06 single point with band energies (11 atoms, 64 k-points, bands at 3 k-points): 16 s on 16 vCPUs (AMD EPYC).", "HSE06 single point, 3 runs (cell with vacuum): from 22 s (22 atoms, 9 k-points) to 41 s (44 atoms, 6 k-points) on 16 vCPUs (AMD EPYC), summing to 93 s.", "Together these used 4.7 vCPU-hours.", "These runs were for 3 cuts of its faces together."]}}